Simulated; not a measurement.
{"formula": "Nb6MoRu", "space_group": "I4/mmm", "property": "relaxed structure and formation energy", "method": {"name": "r²SCAN", "program": "dft", "known_error": "On alloys and other crystals with few anions or none in our tests, it missed measured formation enthalpies by 0.05 eV per atom and volumes by 1.5% on average. Its competing phases and elements may have used any of our builds. Put on one zero, their energies agreed within 0.13 meV per atom in nine of ten, but about one magnetic run in fifty ended in another state."}, "notes": ["A learned potential took the relaxation's first steps, and DFT finished it. No distortion of lower symmetry was looked for, except any that an order of spins or orbitals brings, so the crystal may be unstable against one.", "The hull is built from a list of measured and predicted phases of these elements, in the same method. Most of those were relaxed by a learned potential and then loosely by DFT, which in a few left the potential's cell as it was.", "In our tests the cohesive energies of 22 transition metals missed by 0.4 eV per atom on average, and a compound carries its elements' errors in proportion.", "The states at the Fermi level are averaged over about 0.1 eV.", "A label such as Nb1 counts that element's sites, in the structure's order.", "The formation energy is relative to bcc Nb, bcc Mo and hcp Ru.", "Our list of phases has no other structure of this formula, so none was compared."], "values": {"formation_energy_eV_per_atom": -0.17, "energy_above_hull_meV_per_atom": 0, "cohesive_energy_eV_per_atom": 6.49, "band_gap_eV": 0.0, "states_at_fermi_level_per_eV_per_atom": 0.6, "unenhanced_sommerfeld_coefficient_mJ_per_K2_per_mol_of_atoms": 1.41, "density_g_per_cm3": 9.18, "volume_Å3_per_atom": 17.06, "magnetic_order": "none", "dimensions_of_bonding": 3, "is_polar": false, "nearest_neighbours_Å": {"Nb–Mo": 2.78, "Nb–Ru": 2.78, "Nb–Nb": 2.83}, "neighbours": {"Nb1": "12 Nb (4 at 2.83, 4 at 2.85 and 4 at 3.23 Å), 1 Mo at 3.25 Å and 1 Ru at 3.30 Å", "Nb2": "2 Mo at 2.78 Å, 2 Ru at 2.78 Å and 10 Nb at 2.83 to 3.38 Å", "Mo": "10 Nb (8 at 2.78 and 2 at 3.25 Å) and 4 Ru at 3.23 Å", "Ru": "10 Nb (8 at 2.78 and 2 at 3.30 Å) and 4 Mo at 3.23 Å"}, "lowest_mixture_of_other_formulas": [{"formula": "Nb7Ru", "space_group": "I4/mmm", "share_of_atoms": 0.545, "formation_energy_eV_per_atom": -0.143, "structure_is_from": "Alexandria"}, {"formula": "Nb3MoRu", "space_group": "Cmcm", "share_of_atoms": 0.284, "formation_energy_eV_per_atom": -0.25, "structure_is_from": "Alexandria"}, {"formula": "Nb3Mo2", "space_group": "I4/mmm", "share_of_atoms": 0.171, "formation_energy_eV_per_atom": -0.117, "structure_is_from": "Alexandria"}], "energy_above_that_mixture_meV_per_atom": -1}, "structure": {"cell": {"a": 4.566, "c": 13.094}, "sites": [["Nb", "4e", 0, 0, 0.2482], ["Nb", "8g", 0, 0.5, 0.121], ["Mo", "2a", 0, 0, 0], ["Ru", "2b", 0, 0, 0.5]], "relaxed_in": "r²SCAN", "before_relaxation": {"source": "a calculated one from the Alexandria database", "space_group": "I4/mmm", "cell": {"a": 4.588, "c": 13.159}, "sites": [["Nb", "4e", 0, 0, 0.2482], ["Nb", "8g", 0, 0.5, 0.1214], ["Mo", "2a", 0, 0, 0], ["Ru", "2b", 0, 0, 0.5]]}}, "notes_on_the_results": {"notes": ["The relaxed crystal is itself among the listed phases, one from Alexandria.", "No lower state came from starting with parallel or opposed spins."]}, "run_times": {"relaxation_and_ground_state": ["The learned potential PET-MAD, first guess at the structure, which DFT may not use (8 atoms): 28 s on 4 vCPUs (AMD EPYC).", "r²SCAN single point, 13 runs: from 6 s (8 atoms, 243 k-points, light settings) to 51 s (16 atoms, 128 k-points, spin-polarised, light settings) on 4 vCPUs, summing to 4.5 min.", "r²SCAN relaxation, 2 runs (8 atoms): 11 s (256 k-points, 6 steps) and 37 s (800 k-points, 5 steps) on 4 vCPUs (Intel Xeon 6975P-C).", "r²SCAN single point with band energies (8 atoms, 400 k-points, bands at 153 k-points): 25 s on 4 vCPUs (Intel Xeon 6975P-C).", "Together these used 25 vCPU-minutes."]}}